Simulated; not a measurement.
{"formula": "TmPt2Sn", "space_group": "P6_3/mmc", "property": "plasma frequency and Fermi velocity", "method": {"name": "r²SCAN", "program": "Our DFT code and BoltzTraP2 26.3.1", "known_error": "In our tests on 28 metals, its plasma frequencies missed the measured ones by 13% in the median and were mostly too high, most of all in the magnets Fe and FeSn, at 1.7 and 2.6 times the measured."}, "notes": ["BoltzTraP2 interpolated the bands from 135 irreducible k-points. The sums over the Fermi surface are at 300 K, without spin–orbit coupling. The plasma frequency is Drude's, unscreened. All electrons are taken to have one mean free path λ, which isn't calculated. Correlations that make electrons heavier are left out.", "The remaining notes are on the crystal's structure and ground state.", "Tm is calculated as trivalent, with its 4f electrons held in the core, so their moment and levels are left out. Its PAW file is pslibrary's, regenerated with an added f projector that was set by agreement with VASP.", "The ground state's values with spin–orbit coupling are our DFT code's without it, plus the changes that VASP finds in r²SCAN, since our DFT code can't add it with our PAW files that hold 4f electrons in the core."], "caution": "The crystal's structure or ground state is in some doubt; see the notes after the results.", "structure": {"cell": {"a": 4.499, "c": 8.968}, "sites": [["Tm", "2c", "1/3", "2/3", 0.25], ["Pt", "4f", "1/3", "2/3", 0.5898], ["Sn", "2a", 0, 0, 0]], "relaxed_in": "r²SCAN", "starting_structure": "a calculated one from the Open Quantum Materials Database"}, "values": {"plasma_frequency_eV": 4.8, "rms_fermi_velocity_1e5_m_per_s": 6.42, "resistivity_times_mean_free_path_1e-16_ohm_m2": 14.7, "lowest_plasma_frequency_eV": 3.22, "highest_plasma_frequency_eV": 5.42, "resistivity_times_mean_free_path_along_best_axis_1e-16_ohm_m2": 12.1, "resistivity_times_mean_free_path_along_worst_axis_1e-16_ohm_m2": 26.5}, "ground_state": {"method": "r²SCAN", "program": "our DFT code", "energy_above_hull_meV_per_atom": 0, "magnetic_order_without_4f_moments": "none"}, "notes_on_the_results": {"notes": ["The plasma frequency is 5.42 eV in the ab plane and 3.22 along c, with a root mean square of 4.80. On their own k-mesh, these sums have 0.42 states per eV and atom at the Fermi level.", "The resistivity times λ is 12.1 × 10⁻¹⁶ Ω m² in the ab plane and 26.5 along c, with a harmonic mean of 14.7.", "The remaining notes are on the crystal's structure and ground state.", "Learned potentials relaxed some other structures of this formula and put them higher, and DFT didn't calculate them, so one may still be lower."]}, "run_times": {"this_property": ["Our DFT code, r²SCAN single point with band energies, 2 runs (8 atoms, 405 k-points): 14 s (bands at 64 k-points) and 20 s (bands at 135 k-points) on 4 vCPUs (AMD EPYC).", "Our DFT code, r²SCAN single point with band energies (8 atoms, 405 k-points, bands at 320 k-points): 13 s on 16 vCPUs (AMD EPYC).", "BoltzTraP2, band interpolation and Boltzmann transport, 2 runs (8 atoms): 8 s (5 bands, 64 irreducible k-points) and 9 s (6 bands, 135 irreducible k-points) on 4 vCPUs (AMD EPYC).", "Together these used 6.9 vCPU-minutes."]}}